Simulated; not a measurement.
{"formula": "ZnAl2O4", "space_group": "Fd-3m", "property": "the optical frequencies, with the atoms that move in each", "method": {"name": "lattice dynamics at Γ, starting from the crystal as relaxed in PBE", "program": "our DFT code", "run_in": "PBE", "as_run": ["Our DFT code calculated the vibrations at Γ by perturbation theory in PBE, for the relaxed crystal."], "in_general": "The harmonic frequencies at the zone centre of the primitive cell are calculated in the ground state's own method and magnetic order, for a metal or an insulator. They leave out the longitudinal shift, anharmonicity and the rest of the zone, so they can't show that a crystal is stable. Against 15 or more crystals' measurements, r²SCAN's and HSE06's highest frequency was typically 2 or 3% off, more if soft. Our DFT code gives the force constants, or VASP the forces on displaced atoms, from which our own scripts take them. The scripts impose the crystal's symmetry and the acoustic sum rule, and find the modes."}, "notes": ["Our DFT code calculated the vibrations at Γ by perturbation theory in PBE, for the relaxed crystal."], "structure": {"origin_choice": 2, "cell": {"a": 8.172}, "sites": [["Zn", "8a", 0.125, 0.125, 0.125], ["Al", "16d", 0.5, 0.5, 0.5], ["O", "32e", 0.2643, 0.2643, 0.2643]], "relaxed_in": "PBE", "starting_structure": "a measured one from the Crystallography Open Database"}, "values": {"lowest_optical_vibration_at_Γ_in_cm⁻¹": 184, "highest_vibration_at_Γ_without_the_longitudinal_shift_in_cm⁻¹": 737}, "notes_on_the_results": {"notes": ["Optical vibrations at Γ in cm⁻¹, each with the element that has the largest share of its kinetic energy: 184 (×3, 95% Zn), 208 (×3, 56% Zn), 245 (×3, 81% Al), 339 (×3, 100% O), 372 (×2, 100% Al), 398 (×2, 100% O), 441 (×3, 81% O), 453 (×3, 61% Al), 475 (×3, 95% O), 520 (×3, 54% O), 572 (×2, 100% O), 622 (×3, 53% O), 623 (×3, 99% O), 639 (100% Al), 727 (100% O), 737 (100% O). In a polar crystal these are the transverse frequencies.", "Each element's frequency in cm⁻¹, if one of its atoms moved in every primitive cell, all in step, with the other atoms held, as a root mean square over sites and directions: Zn 213, Al 430 and O 500. The root mean square of all the frequencies at Γ, with the three acoustic ones as zero, is 450 cm⁻¹."]}, "run_times": {"this_calculation": ["Our DFT code, PBE DFPT Γ-point phonons with their ground state (14 atoms, 4×4×4 k-mesh): 36 s on 4 vCPUs (Intel Xeon)."]}}